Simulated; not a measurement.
{"formula": "CuGa2AsTe2", "space_group": "I-4m2", "property": "Seebeck coefficient against doping and temperature", "of": {"carriers": "holes"}, "method": {"name": "Boltzmann equation at a constant relaxation time, on HSE06's bands with spin–orbit coupling, as our own script fitted them to its levels and r²SCAN's", "program": "The DFT code and BoltzTraP2 26.3.1", "known_error": "In our tests on 16 doped crystals with gaps under 1 eV in r²SCAN, it missed 66 measured coefficients by 20 μV/K in the median, and nine in ten by under 70. Our checks add no k-points between the lines that a note describes, so a value can occasionally be off by several times what they show, above all where many bands cross near an edge, as in a supercell."}, "notes": ["Each mass is that of one parabolic band with as many holes and the same conductivity or Seebeck coefficient. Those are of the holes alone, and count the undoped crystal's own among them.", "The values without an axis are for grains of all orientations side by side.", "While one sign of carrier conducts, the coefficient depends on how the relaxation time changes with energy, and not on its length. The second set of values has scattering in proportion to the density of states, which in doped crystals missed measurements by more, nearly always falling short, and sometimes had the wrong sign.", "Doping only moves the Fermi level in the static crystal's bands, which is crude at 10²¹ per cm³. Phonon drag and polarons are left out, and whether the crystal can be so doped or so heated isn't calculated.", "The remaining notes are on the crystal's structure and ground state.", "The ground state's two gaps alone don't show whether spin–orbit coupling has inverted the bands.", "r²SCAN+rVV10 puts Cu's and Ag's filled d levels too high, so such a compound's gap is typically 0.6 to 1.1 eV too narrow, and can close.", "With spin–orbit coupling a gap in r²SCAN+rVV10 is usually too narrow, unless the bands are inverted, so it needn't be nearer the real one than the gap without."], "caution": "Some of these results are doubtful; see the notes after them.", "structure": {"cell": {"a": 4.141, "c": 17.755}, "sites": [["Cu", "2a", 0, 0, 0], ["Ga", "4e", 0, 0, 0.3266], ["As", "2c", 0, 0.5, 0.25], ["Te", "4f", 0, 0.5, 0.582]], "relaxed_in": "r²SCAN+rVV10", "starting_structure": "a calculated one, made by putting other elements into a structure from the Materials Project or the Crystallography Open Database and relaxing it with the learned potential PET-OMat"}, "values": {"net_doping_per_cm3": [1e+18, 1e+19, 1e+20, 1e+21], "seebeck_coefficient_microvolt_per_K": {"300 K": [356, 194, 92, 32], "600 K": [511, 321, 163, 66], "900 K": [482, 397, 220, 97]}, "seebeck_coefficient_with_scattering_by_density_of_states_microvolt_per_K": {"300 K": [250, 88, 44, -4], "600 K": [384, 200, 81, 1], "900 K": [null, 273, 121, 18]}, "seebeck_coefficient_by_axis_microvolt_per_K": {"a": {"300 K": [346, 187, 92, 36], "600 K": [506, 318, 164, 75], "900 K": [483, 400, 225, 110]}, "c": {"300 K": [386, 212, 94, 21], "600 K": [521, 329, 160, 37], "900 K": [481, 390, 206, 54]}}, "conductivity_over_relaxation_time_1e18_per_ohm_m_s": {"300 K": [0.083, 0.72, 6.1, 46], "600 K": [0.065, 0.64, 5.9, 45], "900 K": [0.065, 0.58, 5.5, 43]}, "conductivity_over_relaxation_time_by_axis_1e18_per_ohm_m_s": {"a": {"300 K": [0.094, 0.79, 6.3, 51], "600 K": [0.07, 0.68, 6.1, 50], "900 K": [0.07, 0.62, 5.8, 49]}, "c": {"300 K": [0.06, 0.59, 5.6, 37], "600 K": [0.056, 0.55, 5.3, 34], "900 K": [0.056, 0.5, 4.8, 30]}}, "undoped_seebeck_coefficient_microvolt_per_K": {"600 K": -421, "900 K": -292}, "undoped_seebeck_coefficient_with_scattering_by_density_of_states_microvolt_per_K": {"600 K": -626, "900 K": -406}, "undoped_seebeck_coefficient_by_axis_microvolt_per_K": {"a": {"600 K": -418, "900 K": -299}, "c": {"600 K": -430, "900 K": -273}}, "undoped_conductivity_over_relaxation_time_1e18_per_ohm_m_s": {"600 K": 0.0013, "900 K": 0.039}, "undoped_conductivity_over_relaxation_time_by_axis_1e18_per_ohm_m_s": {"a": {"600 K": 0.0014, "900 K": 0.041}, "c": {"600 K": 0.0012, "900 K": 0.033}}, "undoped_carriers_of_each_sign_per_cm3": {"600 K": 4900000000000000.0, "900 K": 1.8e+17}, "fermi_level_below_the_valence_band_top_eV": {"300 K": [-0.03, 0.04, 0.16, 0.45], "600 K": [-0.15, -0.03, 0.13, 0.43], "900 K": [-0.3, -0.12, 0.09, 0.4]}, "conductivity_mass_in_electron_masses": {"300 K": [0.34, 0.39, 0.46, 0.61], "600 K": [0.43, 0.44, 0.48, 0.63], "900 K": [0.48, 0.49, 0.51, 0.66]}, "seebeck_mass_in_electron_masses": {"300 K": [0.34, 0.42, 0.71, 1.1], "600 K": [0.57, 0.6, 0.74, 1.1], "900 K": [0.72, 0.74, 0.82, 1.2]}, "highest_power_factor_over_relaxation_time_1e10_W_per_m_K2_s": {"300 K": 5.2, "600 K": 19, "900 K": 40}, "doping_at_that_power_factor_per_cm3": {"300 K": 1e+20, "600 K": 1e+21, "900 K": 1e+21}, "seebeck_coefficient_at_that_power_factor_microvolt_per_K": {"300 K": 82, "600 K": 66, "900 K": 97}, "with_a_coefficient_of_at_least_100_microvolt_per_K": {"highest_power_factor_over_relaxation_time_1e10_W_per_m_K2_s": {"300 K": 5.1, "600 K": 18, "900 K": 40}, "doping_at_that_power_factor_per_cm3": {"300 K": 8e+19, "600 K": 3e+20, "900 K": 9e+20}, "seebeck_coefficient_at_that_power_factor_microvolt_per_K": {"300 K": 100, "600 K": 100, "900 K": 101}}, "gap_of_these_bands_eV": 0.77}, "ground_state": {"method": "r²SCAN+rVV10", "program": "dft", "energy_above_hull_meV_per_atom": 17, "magnetic_order": "none"}, "notes_on_the_results": {"notes": ["The bands are r²SCAN's, corrected by a fit to HSE06's own levels at 49 k-points. Near the edges the fit misses a point that is left out of it by about 7 meV, on average.", "The bands have a gap of 0.77 eV, against a gap of 0.28 eV in r²SCAN with spin–orbit coupling. HSE06 was made self-consistent on a thin k-mesh, which can widen a narrow gap by about 0.05 eV.", "Within 0.3 eV of their top, the valence bands have maxima at Γ (one valley) and at Γ (one valley, 0.10 eV lower).", "The sums count the calculated bands' states within 1.2 eV of the band edges, with BoltzTraP2's limit on the Fermi function's argument (fd._FD_XMAX) set to 60. For the second set, our script finds the mean squared velocity at each energy in bins of 0.005 meV, on up to eight randomly shifted k-meshes.", "BoltzTraP2 interpolated the bands from 474 k-points that symmetry leaves distinct, and misses further points near the edges by about 1 meV. The crystal's lattice planes lie up to 8.9 Å apart, so each k-point near a band edge was put on a line of 12 across the zone, at right angles to those planes. As a check, the sums were repeated with lines of half as many, and with a Fourier series that is smoother from one line to the next, each time with other random shifts. That changes the given tables of Seebeck coefficients and conductivities by 5% or less, with a coefficient's size taken as at least 86 μV/K and at most 500. Any that it changes by over 5%, or doesn't give, is null, as is an axis's coefficient wherever its conductivity is. So is any mass or power factor that rests on one, or itself changes by over 10%, or whose best doping isn't settled.", "The undoped crystal's own electrons and holes change the coefficient by 10 μV/K or more up to 10¹⁸ per cm³ at 900 K, and the second set's often at heavier doping and lower temperature too. Those values hang on the gap, and on giving electrons and holes the same relaxation time.", "The undoped values hang on the gap, and the coefficient above all on the assumption that electrons and holes have the same relaxation time. At 600 K they hold only for a perfect crystal, since a real one's defects can outnumber so few carriers. At 300 K so few carriers cross the gap that they aren't given.", "The highest power factor is sought among the dopings of 10¹⁷ to 10²¹ per cm³ that give the coefficient the carriers' own sign, and leave the Fermi level within 0.5 eV of the gap. At 600 and 900 K it is still rising at one of those limits. At 300, 600 and 900 K its coefficient is under 100 μV/K in size, so the carriers' own conduction of heat would leave a poor thermoelectric."]}, "run_times": {"this_property": ["r²SCAN single point, 2 runs (6 atoms): 8 s (64 k-points) and 9 s (243 k-points) on 4 vCPUs (AMD EPYC).", "r²SCAN single point with band energies, 2 runs (6 atoms, 144 k-points): 13 s (bands at 13 k-points) and 16 s (bands at 87 k-points) on 4 vCPUs (AMD EPYC).", "r²SCAN+SOC single point with band energies, 3 runs (6 atoms, 147 k-points): from 10 s (bands at 30 k-points) to 19 s (bands at 79 k-points) on 16 vCPUs (AMD EPYC), summing to 47 s.", "r²SCAN+SOC single point with band energies, 5 runs (6 atoms, 147 k-points): from 12 s (bands at 7 k-points) to 50 s (bands at 12 k-points) on 4 vCPUs, summing to 2.5 min.", "Gaussian-process model of a hybrid's correction to the bands, 3 runs: 1 to 2 s each on 4 vCPUs (Intel Xeon), summing to 4 s.", "HSE06+SOC single point with band energies, 2 runs (6 atoms, 25 k-points, light settings): 65 s (bands at 19 k-points) and 1.9 min (bands at 24 k-points) on 16 vCPUs (Intel Xeon).", "r²SCAN+SOC single point with band energies, 2 runs (6 atoms, 147 k-points): 60 s (bands at 143 k-points) and 62 s (bands at 144 k-points) on 16 vCPUs (Intel Xeon).", "BoltzTraP2, band interpolation and Boltzmann transport, 3 runs (6 atoms, 12 bands): from 27 s to 43 s (both of those: 474 irreducible k-points) on 4 vCPUs (AMD EPYC), summing to 1.7 min.", "BoltzTraP2, band interpolation and search for valleys (6 atoms, 12 bands, 193 irreducible k-points): 12 s on 4 vCPUs (AMD EPYC).", "Together these used 1.9 vCPU-hours."]}}